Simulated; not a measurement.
{"formula": "Mg6Pd2Ga", "space_group": "Immm", "property": "Bader charges", "method": {"name": "r²SCAN, with Bader's analysis of the density", "program": "our DFT code", "known_error": "In our tests on over 100 crystals, our DFT code's and VASP's mean charges of an element differed by 0.01 e in the median, and by about 0.3 e at most, in perchlorates, where our DFT code's match a calculation with all the electrons."}, "notes": ["Sites are numbered by element in the order of the structure's list, and are given only where an element's atoms differ by 0.05 e or more.", "A Bader charge is not an oxidation state: in a salt it's usually smaller, and in an alloy it also counts how the atoms share the space.", "Our own script averages the atoms' charges, and gives any maximum of the density on a bond between two like atoms of a non-metal or metalloid to those atoms.", "Electrons between the atoms, as in an electride, count as an atom's unless the density has a maximum there."], "structure": {"cell": {"a": 8.319, "b": 8.706, "c": 9.599}, "sites": [["Mg", "8l", 0, 0.1998, 0.1592], ["Mg", "8m", 0.3049, 0, 0.2492], ["Mg", "8n", 0.3156, 0.2933, 0], ["Pd", "4e", 0.1813, 0, 0], ["Pd", "4i", 0, 0, 0.3575], ["Ga", "2b", 0, 0.5, 0.5], ["Ga", "2d", 0.5, 0, 0.5]], "relaxed_in": "r²SCAN", "starting_structure": "a calculated one from the Alexandria database"}, "values": {"mean_charges_e": {"Mg": 1.41, "Pd": -2.98, "Ga": -2.49}, "charges_of_unlike_sites_e": {"Mg1": 1.39, "Mg2": 1.39, "Mg3": 1.45, "Pd1": -2.88, "Pd2": -3.08, "Ga1": -1.38, "Ga2": -3.59}, "mean_basin_volumes_Å3": {"Mg": 8.3, "Pd": 40.4, "Ga": 43.1}}, "ground_state": {"method": "r²SCAN", "program": "our DFT code", "energy_above_hull_meV_per_atom": 39, "magnetic_order": "none"}, "run_times": {"this_property": ["Our DFT code, r²SCAN single point with Bader charges (18 atoms, 256 k-points): 22 s on 16 vCPUs (AMD EPYC)."]}}